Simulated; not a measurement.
{"material": "amorphous SiO₂/largely crystalline HfO₂ with an oxide layer of 75% Ac and 25% Gd", "family": "dipole layers between amorphous silica and largely crystalline hafnia", "design": {"dopant": "Gd", "codopant": "Ac", "share": 75}, "added_cations_1e14_per_cm2": {"Ac": 5.44, "Gd": 1.81}, "method": "Learned potentials made this structure. NEP89 quenched the two films, and PET-MAD relaxed them, and then, with every mass set to 25 u, melted the middle of the stack at 5000 K, held it at 3200 K for 4.5 ps, cooled it to 1400 K in 9 ps and then to 100 K, and relaxed it. r²SCAN in VASP at 420 eV (PAW, Γ point, dipole correction) then relaxed it for up to 12 steps, towards 0.12 eV/Å. Atoms tagged 0 stayed where the potentials put them, and those tagged 2 moved as one body. A threshold shift is the vacuum step of a blank, which is the same stack with a layer of HfO₂, less this stack's. The learned potential is poor for open 4f shells, so it melted Y in place of Gd, and only the DFT relaxation tells the two apart. There Gd is trivalent, with its 4f electrons held in the core, so their levels are left out of the gap. Our DFT code has no PAW file of Eu, Gd or Yb with 4f in the core, so VASP calculated these cells. The undoped ones are our DFT code's.", "check_against_measurements": "This method missed its check: for six elements, differences between mean shifts were 0.32 V off, where 0.25 was allowed and predicting no change gives 0.44. That supports a large change's direction, and not its size. The other quantities are unchecked. No measured shift was compared for Ac. Measured with Gd alone, in other stacks: about −0.35 V from a cap of unknown dose, though +0.11 V without the gate's silicon overlayer (Caraveo-Frescas et al., Applied Physics Letters, 2012).", "limits": "There is no silicon channel, gate metal or fixed charge, and the layer was put at the interface by hand. The potentials have no explicit long-range electrostatics. PET-MAD's energies favour large dipoles more than r²SCAN's do, so it probably exaggerates differences between layers. The slab's free faces can set its gap. The melt's height is fixed by an assumed volume for each oxide, which the added thickness mostly repeats.", "note": "This is one small glass. Its step scatters from glass to glass by 0.6 to 1.2 V, depending on the layer, so only the mean of many is a prediction. A state's shares are of its weight inside VASP's PAW spheres, and another division would give other shares.", "zero_of_the_shifts": "The blank only adds HfO₂ to HfO₂, which should shift nothing, yet its vacuum step lies 0.26 ± 0.05 V from that of the stack with no layer, for an unknown cause. So the zero of these shifts is unsure by about that much, and those from the blank were mostly more negative than the measured ones.", "threshold_shift_of_all_cells_V": {"mean": -0.62, "standard_error": 0.065, "cells": 128, "mean_from_the_stack_with_no_layer": -0.355}, "r2SCAN": {"vacuum_step_hafnia_less_silica_eV": -0.904, "slab_gap_eV": 4.221, "highest_filled_state_shares": {"Si": 0.0, "O": 0.93, "Hf": 0.06, "Gd": 0.0, "Ac": 0.0}, "lowest_empty_state_shares": {"Si": 0.0, "O": 0.15, "Hf": 0.82, "Gd": 0.02, "Ac": 0.01}, "threshold_shift_V": -0.79, "largest_force_left_eV_per_angstrom": 0.064, "dopants": {"Ac": {"effective_coordination_number": 5.35, "oxygen_bond_angstrom": 2.498, "share_of_its_oxygens_on_Si": 0.48, "share_of_its_oxygens_on_Hf": 0.52}, "Gd": {"effective_coordination_number": 5.78, "oxygen_bond_angstrom": 2.294, "share_of_its_oxygens_on_Si": 0.25, "share_of_its_oxygens_on_Hf": 0.83}}, "Si_O_Si_bridges": 42, "oxygens_on_one_Si": 12, "O_O_bonds": 0}, "structure_from_the_learned_potentials": {"cell_angstrom": [10.5, 10.5, 30.0], "elements": "Si O O O O O Si O O O O O Si Si O Si O O O Si O O O Si O Si Si Si O O Si Si O Si Si Si O O O Si Si O Si O O Si O O O O O Si O Si O O O O Si O Si O Si O O O O O O O O O O O O O O O Hf Hf O O O O O Hf Hf Hf Hf O O O O O O O Hf O Hf Hf O Hf O Hf Hf O O O O O Hf O O O O O O Hf O O O Hf O O Hf Hf O Hf O O Hf O Hf Hf O Hf O O O O O O Hf Hf Gd O Ac O O Ac Ac Ac O Ac O O Ac Gd O O O O O O", "tags": "11011111001111111000010010000111011000100000100000101010101000101110011111122212122121211121221121222221222111211212211212111112221221221112221111111111111111111111", "positions_angstrom": [[9.908, 1.623, 12.046], [2.228, 5.286, 10.441], [5.498, 1.942, 7.946], [7.072, 5.646, 11.833], [6.546, 10.202, 11.396], [3.261, 7.755, 10.414], [2.447, 6.671, 9.594], [4.526, 5.526, 11.666], [8.62, 5.064, 6.847], [3.021, 6.167, 8.153], [9.725, 1.515, 15.133], [7.992, 7.98, 10.929], [5.691, 6.225, 12.521], [6.791, 0.894, 12.473], [3.526, 0.704, 12.465], [1.947, 6.503, 14.045], [9.557, 6.314, 12.016], [2.45, 4.68, 5.944], [6.457, 4.384, 8.175], [3.416, 8.642, 6.408], [3.221, 0.674, 7.586], [8.297, 5.826, 9.446], [1.993, 8.897, 7.203], [6.089, 3.212, 7.124], [1.549, 2.846, 14.991], [8.752, 9.887, 7.469], [2.376, 6.126, 6.638], [6.188, 8.374, 7.958], [5.011, 3.895, 6.121], [3.332, 3.235, 11.887], [4.159, 1.875, 11.57], [6.533, 8.66, 11.004], [9.232, 0.253, 6.169], [8.282, 6.372, 10.983], [3.075, 4.843, 11.742], [0.744, 7.982, 7.73], [3.233, 3.182, 7.939], [9.786, 8.64, 7.641], [1.016, 7.495, 9.274], [7.53, 5.58, 7.962], [8.826, 3.444, 6.748], [0.48, 1.343, 7.786], [0.002, 1.269, 6.227], [3.533, 9.895, 5.377], [2.092, 8.057, 17.393], [3.462, 3.5, 6.34], [7.404, 2.807, 6.276], [4.726, 8.61, 7.341], [8.807, 0.345, 8.788], [3.287, 2.171, 5.433], [9.53, 8.608, 13.58], [3.953, 1.818, 8.488], [10.243, 2.928, 12.987], [2.821, 0.724, 5.98], [0.32, 0.393, 12.595], [9.991, 2.781, 5.82], [3.88, 1.449, 10.033], [9.069, 2.975, 8.29], [9.526, 7.001, 13.545], [6.768, 6.92, 7.54], [9.789, 1.638, 8.847], [0.836, 6.633, 6.8], [10.492, 2.885, 14.641], [7.237, 9.408, 7.294], [5.733, 7.872, 12.224], [10.224, 1.815, 10.421], [5.712, 2.088, 12.026], [3.229, 7.18, 5.726], [1.272, 0.677, 5.466], [2.213, 7.946, 13.385], [8.242, 6.558, 14.417], [5.92, 8.524, 9.536], [1.147, 6.483, 19.721], [2.844, 10.212, 18.78], [9.349, 0.406, 19.046], [10.066, 5.368, 24.574], [2.009, 5.374, 24.613], [7.577, 3.626, 22.805], [3.355, 9.56, 16.751], [0.861, 0.118, 24.194], [9.054, 7.03, 18.692], [10.103, 3.618, 22.616], [2.01, 8.867, 24.613], [6.153, 9.19, 20.246], [4.81, 5.38, 24.555], [0.856, 0.48, 19.136], [3.441, 8.873, 23.078], [2.781, 3.719, 19.768], [5.837, 2.176, 17.485], [6.329, 5.706, 20.171], [4.812, 1.879, 24.556], [3.587, 8.678, 20.964], [10.103, 7.12, 22.617], [4.852, 7.125, 22.596], [3.53, 2.115, 20.871], [0.955, 2.532, 19.827], [8.694, 5.376, 23.101], [6.996, 0.602, 18.28], [8.693, 1.876, 23.1], [0.861, 7.12, 24.195], [7.579, 7.128, 22.805], [6.102, 0.128, 24.188], [4.81, 8.877, 24.552], [5.323, 7.418, 20.561], [0.862, 3.619, 24.195], [2.323, 0.12, 22.795], [4.85, 3.623, 22.6], [2.563, 6.109, 15.466], [5.162, 3.403, 15.961], [4.847, 8.404, 16.186], [6.103, 3.627, 24.188], [7.559, 3.543, 19.67], [0.499, 0.547, 17.235], [7.25, 5.378, 24.618], [9.648, 4.302, 18.522], [2.325, 3.623, 22.798], [10.066, 8.876, 24.573], [9.94, 7.404, 20.438], [8.681, 9.725, 16.078], [2.012, 1.869, 24.613], [6.18, 1.55, 20.671], [6.103, 7.127, 24.185], [9.076, 5.428, 20.927], [3.646, 5.077, 20.888], [7.883, 5.41, 18.806], [9.618, 3.478, 20.387], [8.674, 8.915, 20.981], [3.442, 1.872, 23.081], [7.253, 1.879, 24.623], [7.575, 0.129, 22.806], [5.784, 3.517, 20.667], [7.25, 8.879, 24.619], [3.441, 5.375, 23.081], [7.726, 0.164, 20.255], [2.322, 7.123, 22.794], [8.693, 8.878, 23.099], [0.721, 9.087, 19.974], [4.498, 0.855, 16.806], [4.796, 3.343, 18.896], [4.85, 0.126, 22.6], [10.07, 1.87, 24.569], [10.101, 0.116, 22.614], [2.364, 8.002, 19.381], [8.837, 0.869, 17.087], [0.165, 10.066, 14.803], [7.607, 2.433, 16.589], [3.58, 1.932, 14.733], [4.253, 7.228, 18.916], [5.592, 5.964, 14.097], [2.154, 9.392, 11.606], [4.446, 5.826, 16.848], [6.886, 8.671, 14.909], [8.806, 1.794, 21.057], [7.417, 4.286, 14.931], [6.464, 0.396, 13.954], [8.289, 1.45, 12.232], [0.558, 5.658, 17.069], [4.448, 0.182, 20.358], [6.975, 5.442, 17.055], [0.336, 6.467, 14.372], [2.504, 4.557, 17.992], [9.793, 4.13, 15.39], [2.293, 5.259, 13.065], [2.406, 10.279, 15.197]]}, "structure_after_r2SCAN": {"cell_angstrom": [10.5, 10.5, 30.0], "elements": "Si O O O O O Si O O O O O Si Si O Si O O O Si O O O Si O Si Si Si O O Si Si O Si Si Si O O O Si Si O Si O O Si O O O O O Si O Si O O O O Si O Si O Si O O O O O O O O O O O O O O O Hf Hf O O O O O Hf Hf Hf Hf O O O O O O O Hf O Hf Hf O Hf O Hf Hf O O O O O Hf O O O O O O Hf O O O Hf O O Hf Hf O Hf O O Hf O Hf Hf O Hf O O O O O O Hf Hf Gd O Ac O O Ac Ac Ac O Ac O O Ac Gd O O O O O O", "tags": "11011111001111111000010010000111011000100000100000101010101000101110011111122212122121211121221121222221222111211212211212111112221221221112221111111111111111111111", "positions_angstrom": [[9.956, 1.7, 12.012], [2.23, 5.298, 10.403], [5.498, 1.942, 7.946], [7.077, 5.668, 11.753], [6.659, 10.239, 11.297], [3.282, 7.797, 10.356], [2.455, 6.696, 9.587], [4.531, 5.572, 11.616], [8.62, 5.064, 6.847], [3.021, 6.167, 8.153], [9.682, 1.578, 15.04], [8.055, 7.984, 10.85], [5.71, 6.267, 12.454], [6.858, 0.922, 12.392], [3.627, 0.714, 12.446], [2.006, 6.431, 13.964], [9.607, 6.274, 11.921], [2.45, 4.68, 5.944], [6.457, 4.384, 8.175], [3.416, 8.642, 6.408], [3.221, 0.674, 7.586], [8.325, 5.815, 9.402], [1.993, 8.897, 7.203], [6.089, 3.212, 7.124], [1.507, 2.911, 15.008], [8.752, 9.887, 7.469], [2.376, 6.126, 6.638], [6.188, 8.374, 7.958], [5.011, 3.895, 6.121], [3.405, 3.235, 11.78], [4.226, 1.866, 11.52], [6.61, 8.69, 10.961], [9.232, 0.253, 6.169], [8.318, 6.37, 10.93], [3.101, 4.833, 11.676], [0.744, 7.982, 7.73], [3.233, 3.182, 7.939], [9.786, 8.64, 7.641], [1.009, 7.492, 9.266], [7.53, 5.58, 7.962], [8.826, 3.444, 6.748], [0.48, 1.343, 7.786], [0.002, 1.269, 6.227], [3.533, 9.895, 5.377], [2.059, 8.046, 17.214], [3.462, 3.5, 6.34], [7.404, 2.807, 6.276], [4.726, 8.61, 7.341], [8.807, 0.345, 8.788], [3.287, 2.171, 5.433], [9.698, 8.61, 13.386], [3.953, 1.818, 8.488], [10.268, 3.023, 12.923], [2.821, 0.724, 5.98], [0.372, 0.493, 12.579], [9.991, 2.781, 5.82], [3.902, 1.399, 10.008], [9.069, 2.975, 8.29], [9.594, 7.007, 13.43], [6.768, 6.92, 7.54], [9.789, 1.638, 8.847], [0.836, 6.633, 6.8], [10.474, 2.95, 14.586], [7.237, 9.408, 7.294], [5.81, 7.915, 12.182], [10.269, 1.854, 10.387], [5.787, 2.112, 11.914], [3.229, 7.18, 5.726], [1.272, 0.677, 5.466], [2.395, 7.837, 13.318], [8.275, 6.61, 14.264], [5.937, 8.533, 9.525], [1.151, 6.496, 19.55], [2.786, 10.182, 18.593], [9.341, 0.396, 18.899], [10.066, 5.341, 24.365], [2.009, 5.347, 24.404], [7.577, 3.599, 22.596], [3.344, 9.525, 16.588], [0.861, 0.091, 23.985], [9.044, 7.016, 18.531], [10.103, 3.59, 22.408], [2.01, 8.84, 24.404], [6.184, 9.126, 20.105], [4.81, 5.353, 24.346], [0.835, 0.469, 18.973], [3.441, 8.846, 22.87], [2.799, 3.673, 19.625], [5.822, 2.146, 17.338], [6.313, 5.687, 19.972], [4.812, 1.852, 24.348], [3.58, 8.672, 20.779], [10.103, 7.093, 22.408], [4.852, 7.098, 22.387], [3.499, 2.048, 20.727], [0.951, 2.512, 19.657], [8.694, 5.348, 22.892], [6.96, 0.598, 18.199], [8.693, 1.849, 22.892], [0.861, 7.093, 23.986], [7.579, 7.1, 22.596], [6.102, 0.101, 23.98], [4.81, 8.85, 24.344], [5.306, 7.39, 20.372], [0.862, 3.592, 23.987], [2.323, 0.093, 22.586], [4.851, 3.596, 22.391], [2.598, 6.018, 15.382], [5.166, 3.378, 15.858], [4.829, 8.378, 16.068], [6.103, 3.6, 23.979], [7.572, 3.515, 19.503], [0.473, 0.568, 17.085], [7.25, 5.35, 24.409], [9.642, 4.276, 18.359], [2.325, 3.596, 22.589], [10.066, 8.849, 24.364], [9.953, 7.389, 20.243], [8.686, 9.734, 15.972], [2.012, 1.842, 24.404], [6.22, 1.546, 20.587], [6.103, 7.1, 23.976], [9.074, 5.399, 20.74], [3.635, 5.068, 20.722], [7.908, 5.386, 18.651], [9.62, 3.445, 20.191], [8.692, 8.892, 20.803], [3.442, 1.845, 22.872], [7.253, 1.852, 24.414], [7.575, 0.102, 22.598], [5.838, 3.486, 20.506], [7.25, 8.852, 24.41], [3.441, 5.348, 22.872], [7.741, 0.137, 20.107], [2.322, 7.096, 22.585], [8.693, 8.851, 22.89], [0.691, 9.075, 19.792], [4.489, 0.801, 16.719], [4.8, 3.239, 18.792], [4.85, 0.099, 22.391], [10.07, 1.842, 24.36], [10.101, 0.089, 22.405], [2.345, 8.024, 19.191], [8.819, 0.88, 16.964], [0.164, 10.098, 14.746], [7.585, 2.408, 16.472], [3.537, 1.962, 14.664], [4.228, 7.261, 18.748], [5.612, 6.015, 14.029], [2.174, 9.402, 11.669], [4.495, 5.809, 16.734], [6.865, 8.632, 14.8], [8.818, 1.771, 20.876], [7.401, 4.266, 14.778], [6.521, 0.416, 13.862], [8.338, 1.522, 12.167], [0.609, 5.636, 16.923], [4.49, 0.173, 20.095], [7.007, 5.443, 16.916], [0.39, 6.463, 14.268], [2.552, 4.508, 17.886], [9.743, 4.202, 15.29], [2.29, 5.156, 13.003], [2.42, 10.255, 15.042]]}, "run_times": ["melt and quench of 2 cells with the learned potential PET-MAD, 64 runs (164 atoms): 2,941 to 5,178 s each on 4 vCPUs (AMD EPYC, Intel Xeon).", "r²SCAN relaxation in VASP, 128 runs (164 atoms): 1,108 to 4,688 s each on 16 vCPUs (AMD EPYC, Intel Xeon).", "HSE06 single point in VASP, 4 runs (164 atoms): 1,620 to 2,258 s each on 16 vCPUs (AMD EPYC, Intel Xeon)."]}